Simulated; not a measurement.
{"formula": "YCuAgAl", "space_group": "F-43m", "property": "plasma frequency and Fermi velocity", "method": {"name": "r²SCAN", "program": "The DFT code and BoltzTraP2 26.3.1", "known_error": "In our tests on 28 metals, its plasma frequencies missed the measured ones by 13% in the median and were mostly too high, most of all in the magnets Fe and FeSn, at 1.7 and 2.6 times the measured."}, "notes": ["BoltzTraP2 interpolated the bands from 256 irreducible k-points. The sums over the Fermi surface are at 300 K, without spin–orbit coupling. The plasma frequency is Drude's, unscreened. All electrons are taken to have one mean free path λ, which isn't calculated. Correlations that make electrons heavier are left out."], "values": {"plasma_frequency_eV": 5.0, "rms_fermi_velocity_1e5_m_per_s": 7.17, "resistivity_times_mean_free_path_1e-16_ohm_m2": 14.6}, "structure": {"cell": {"a": 6.626}, "sites": [["Y", "4a", 0, 0, 0], ["Cu", "4c", 0.25, 0.25, 0.25], ["Ag", "4d", 0.75, 0.75, 0.75], ["Al", "4b", 0.5, 0.5, 0.5]], "relaxed_in": "r²SCAN", "starting_structure": "a calculated one from the Open Quantum Materials Database"}, "ground_state": {"method": "r²SCAN", "program": "dft", "energy_above_hull_meV_per_atom": 102, "magnetic_order": "none"}, "notes_on_the_results": {"notes": ["On their own k-mesh, these sums have 0.34 states per eV and atom at the Fermi level."]}, "run_times": {"this_property": ["r²SCAN single point with band energies, 5 runs (4 atoms, 9×9×9 k-mesh): from 5 s (bands at 45 k-points) to 26 s (bands at 320 k-points) on 4 vCPUs (Intel Xeon), summing to 74 s.", "BoltzTraP2, band interpolation and Boltzmann transport, 3 runs (4 atoms, 4 bands): from 14 s (45 irreducible k-points) to 15 s (104 irreducible k-points) on 4 vCPUs (AMD EPYC), summing to 43 s.", "Together these used 7.8 vCPU-minutes."]}}